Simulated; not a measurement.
{"formula": "V2Pd2C", "space_group": "R-3m", "property": "magnetic moments under pressure", "method": {"name": "r²SCAN, from cells of slightly less and more volume with the shape and atoms relaxed, at 0 K", "program": "dft", "known_error": "In our tests of r²SCAN on three strongly magnetic metals, the net moment's fall with pressure was within 12% of the measured one in two of them, but three times too small in YFe₂, and in 29 crystals whose d ln m/d ln V was 1 or more, another meta-GGA found no magnetic order in half, and typically differed by a factor of two in the rest."}, "caution": "The crystal's structure or ground state is in some doubt; see the notes after the results.", "values": {"log_moment_slope_with_log_volume": 16.4, "hydrostatic_bulk_modulus_GPa": 202}, "structure": {"cell": {"a": 2.855, "c": 26.259}, "sites": [["V", "6c", 0, 0, 0.3763], ["Pd", "6c", 0, 0, 0.1226], ["C", "3a", 0, 0, 0]], "relaxed_in": "r²SCAN", "starting_structure": "a calculated one, made by putting other elements into a structure from the Materials Project or the Crystallography Open Database and relaxing it with the learned potential PET-OMat"}, "ground_state": {"method": "r²SCAN", "program": "dft", "energy_above_hull_meV_per_atom": 33, "magnetic_order": "ferromagnetic", "kind_of_order_is_decided_in_this_method": false}, "notes_on_the_results": {"notes": ["With 2% less and more volume (steps of 0.02 in ln V), and the shape and atoms relaxed, in the same magnetic order, the pressure changes by +4.25 and −3.83 GPa, which is a bulk modulus of 202 GPa. Each 1% of volume changes a by 0.36% and c by 0.29%.", "The integral of the spin density's size, which is 0.08 μB per atom, changes by −40.10% when squeezed and by +25.52% when stretched, so d ln m/d ln V is 16.40. The net moment changes by −0.140 and +0.088 μB per formula unit.", "The remaining notes are on the crystal's structure and ground state.", "The magnetic order is undecided, since the lowest states are too close to rank with confidence. DFT often gives a metal weak moments that the real one lacks, so this one's may not be real."]}, "run_times": {"this_property": ["r²SCAN relaxation in a fixed cell, 5 runs (5 atoms, 1,568 k-points, spin-polarised): from 9 s (1 step) to 16 s (4 steps) on 16 vCPUs (AMD EPYC), summing to 62 s."]}}